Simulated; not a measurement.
{"formula": "NaAgZnCl4", "space_group": "Imma", "property": "band gap", "method": {"name": "HSE06, without phonons or spin–orbit coupling, but for the values that name the coupling", "program": "dft", "known_error": "In our tests on 80 compounds of Cu or Ag, HSE06 missed the measured gap by 0.35 eV on average, and was usually too narrow."}, "values": {"band_gap_eV": 3.85, "gap_type": "direct", "valence_top_at": "Γ", "conduction_bottom_at": "Γ", "least_direct_gap_eV": 3.85, "band_gap_with_spin_orbit_eV": 3.83}, "structure": {"cell": {"a": 7.669, "b": 7.771, "c": 10.859}, "sites": [["Na", "4a", 0, 0, 0], ["Ag", "4c", 0.25, 0.25, 0.25], ["Zn", "4e", 0, 0.25, 0.6233], ["Cl", "8h", 0, 0.0085, 0.744], ["Cl", "8i", 0.2435, 0.25, 0.5017]], "relaxed_in": "r²SCAN", "starting_structure": "a calculated one from the Alexandria database"}, "ground_state": {"method": "r²SCAN", "program": "dft", "energy_above_hull_meV_per_atom": 14, "band_gap_eV": 2.84, "magnetic_order": "none"}, "notes_on_the_results": {"notes": ["The gap with spin–orbit coupling is HSE06's, less the 0.02 eV that the coupling takes from the gap in r²SCAN on this structure."]}, "run_times": {"this_property": ["HSE06 single point with band energies (14 atoms, 3×3×3 k-mesh, bands at 6 k-points): 26 s on 16 vCPUs (Intel Xeon).", "r²SCAN+SOC single point with band energies (14 atoms, 3×3×3 k-mesh, with a search for the band edges over many further k-points): 17 s on 16 vCPUs (Intel Xeon).", "Together these used 11 vCPU-minutes.", "Of these, the runs added for a study of the band edges with spin–orbit coupling (methods run: r²SCAN+SOC) used 4.5 vCPU-minutes.", "A calculation may also rest on runs that weren't added for it."]}}